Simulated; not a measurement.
{"formula": "Cs3Ag2ScF9", "space_group": "P-3m1", "property": "magnetic ordering temperature, exchange couplings and magnons", "method": {"name": "r²SCAN linear response, with a classical Monte Carlo", "program": "The DFT code and UppASD 6.0.2"}, "notes": ["These values belong to the calculated collinear order, which may well not be the real one, and another order would have others.", "The spins are turned slightly, with all the electrons free to relax, and the energy is mapped on E = −Σ J e·e over pairs of unit vectors, so a positive J favours parallel spins.", "The Curie–Weiss temperature is much rougher than an ordering temperature, and can have the wrong sign where couplings compete.", "A coupling's neighbours are the number of such pairs that an atom of its first site has, on average.", "An element's sites are numbered as they come in the structure.", "The remaining notes are on the crystal's structure and ground state.", "Without a U, r²SCAN can turn an insulating oxide or halide with moments into a metal.", "r²SCAN can give a metal moments that are too large, or that the real one lacks, and can choose the wrong order."], "caution": "Some of these results are doubtful; see the notes after them.", "values": {"curie_temperature_K": 128, "mean_field_temperature_K": 349, "curie_weiss_temperature_K": 349, "model_keeps_the_order": true, "magnon_bandwidth_meV": 796, "spin_wave_stiffness_meV_Å2": 308, "exchange_stiffness_pJ_per_m": 0.46, "mean_spins_with_what_they_induce_μB": {"Ag": 0.5}, "chief_couplings": [{"pair": "Ag–Ag", "distance_Å": 4.49, "neighbours": 3, "J_meV": 33.1}, {"pair": "Ag–Ag", "distance_Å": 6.29, "neighbours": 6, "J_meV": -1.6}, {"pair": "Ag–Ag", "distance_Å": 7.73, "neighbours": 3, "J_meV": 0.29}, {"pair": "Ag–Ag", "distance_Å": 8.89, "neighbours": 3, "J_meV": 0.18}]}, "structure": {"cell": {"a": 6.294, "c": 7.761}, "sites": [["Cs", "1a", 0, 0, 0], ["Cs", "2d", "1/3", "2/3", 0.3188], ["Ag", "2d", "1/3", "2/3", 0.8296], ["Sc", "1b", 0, 0, 0.5], ["F", "3e", 0.5, 0, 0], ["F", "6i", 0.1525, 0.8475, 0.6493]], "relaxed_in": "r²SCAN", "starting_structure": "a calculated one from the Alexandria database"}, "ground_state": {"method": "r²SCAN", "program": "dft", "energy_above_hull_meV_per_atom": 16, "magnetic_order": "ferromagnetic", "kind_of_order_is_decided_in_this_method": false}, "notes_on_the_results": {"notes": ["An oxide or a halide without a gap is often a false metal, whose couplings can be far from the real crystal's.", "In this calculation it is a metal. The moment on F1 (0.10 μB) counts as induced, and not as a spin. Induced moments are by Hirshfeld's partitioning. Divalent silver is like divalent copper, for which KCuF₃ came out over four times too warm, and it has hardly been tested here.", "All of one atom's couplings add up to: Ag +90.3 meV. The model fades them out between 12 and 24 Å, and each sum is of the faded ones, though the chief couplings are given whole.", "In the model this order is stable against every small turn, so no spiral, canting or other order lies lower.", "Moments this small change their size as they turn, which the model leaves out, so the temperatures may be wrong by a factor of two or more.", "The magnons are from linear spin-wave theory without anisotropy. Their stiffness is the geometric mean of three principal values that run from 33 to 940 meV Å². The higher magnons would be broadened by the electrons' spin flips. The model holds these small moments at a fixed size, so its magnons may be far off.", "The response is on a k-mesh of 448 points, with a smearing of 0.1 eV.", "A metal's distant couplings converge slowly. In our test on 142 metals of up to 16 atoms, by the force theorem, a k-mesh 1.5 times as fine, with the couplings faded out by 36 Å, changed the mean-field temperature by a median 1%. It changed those stiffnesses and magnon speeds that we would give as values by a median 3%, and one in ten by over 14%, and it reversed the order's stability against small turns in 9 of the metals.", "The remaining notes are on the crystal's structure and ground state.", "The magnetic order is undecided, since the lowest states are too close to rank with confidence.", "The Ag ions lie on a symmetry axis and, by a rough count from the net moment, may have their d level partly filled. Uniform strains that split it led to no clearly lower state, but no run started from a Jahn–Teller distortion that alternates from ion to ion. So r²SCAN could have missed a gap that needs such a distortion, or an order of the orbitals or charges.", "The ground state's Fermi level lies below a gap of about 3.6 eV, with 1 hole between them for every 15 atoms."]}, "run_times": {"this_property": ["r²SCAN single point (15 atoms, 72 k-points, spin-polarised, light settings): 14 s on 4 vCPUs (Intel Xeon).", "r²SCAN single point with exchange couplings (15 atoms, 448 k-points, spin-polarised): 6.9 min on 8 vCPUs (Intel Xeon).", "UppASD, classical Heisenberg Monte Carlo temperature scan with the model's ground state and spin waves (2 spins and 447 couplings per cell, supercells of some thousands of spins): 3.9 min on 2 vCPUs (AMD EPYC).", "Together these used 64 vCPU-minutes."]}}